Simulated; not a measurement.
{"formula": "ZnIrF6", "space_group": "P-31c", "property": "band gap", "method": {"name": "HSE06, without phonons or spin–orbit coupling", "program": "The DFT code (and the DFT code for the ground state's spin–orbit coupling)", "known_error": "In our one test on a magnet of a 4d or 5d metal HSE06's gap was about 2 eV wider than the measured one, and in 44 magnetic insulators of 3d metals it missed by 0.7 eV on average."}, "notes": ["Spin–orbit coupling, which is left out, may change this gap.", "An atomic sphere holds only a third to three quarters of a 4d or 5d ion's spin.", "The remaining notes are on the crystal's structure and ground state.", "The magnetic orders were compared without spin–orbit coupling, which is strong on Ir, and can change which is lowest.", "r²SCAN can choose the wrong magnetic order, or give one to a crystal that really has none."], "caution": "The crystal's structure or ground state is in some doubt; see the notes after the results.", "values": {"band_gap_eV": 2.14, "gap_type": "direct", "valence_top_at": "Γ", "conduction_bottom_at": "Γ", "least_direct_gap_eV": 2.14, "band_gap_with_spin_orbit_eV": null, "sizes_of_the_largest_moments_within_atomic_spheres_μB": {"Ir": 0.55}}, "structure": {"cell": {"a": 4.929, "c": 9.323}, "sites": [["Zn", "2c", "1/3", "2/3", 0.25], ["Ir", "2b", 0, 0, 0], ["F", "12i", 0.011, 0.3246, 0.1228]], "relaxed_in": "r²SCAN", "starting_structure": "a calculated one from the Alexandria database"}, "ground_state": {"method": "r²SCAN", "program": "The DFT code, and the DFT code for spin–orbit coupling, in r²SCAN's locally collinear form", "energy_above_hull_meV_per_atom": 6, "band_gap_eV": 0.52, "band_gap_with_spin_orbit_eV": 0.7, "magnetic_order": "antiferromagnetic"}, "notes_on_the_results": {"notes": ["HSE06 with spin–orbit coupling isn't set up here for magnets. The change that the coupling makes in r²SCAN would leave a gap of 2.32 eV, but what it does to this partly filled shell there needn't hold in HSE06.", "The remaining notes are on the crystal's structure and ground state.", "The crystal lies 6 meV per atom above another structure of this formula, one built by analogy with a form of ZnRhF₆, in space group R-3.", "Spin–orbit coupling takes the ground state's largest spin moment from 0.52 to 0.06 μB.", "The two runs' gaps are 0.73 eV with the coupling and 0.55 eV without it, and the gap that is given adds that change to the ground state's own.", "With spin–orbit coupling, Ir's spin density can point many ways within each atom, and r²SCAN has no unique form for that. The run with it takes the locally collinear form, which follows the spin's direction at each point. The gap and Ir's spin can depend strongly on that choice, and on the code. The projected form, which is the DFT code's default and takes only the spin along one axis, tends to give narrower gaps, and the multicollinear form wider ones. None is known to be the most accurate."]}, "run_times": {"this_property": ["HSE06 single point with band energies (16 atoms, 48 k-points, bands at 3 k-points, spin-polarised): 43 s on 16 vCPUs (AMD EPYC)."]}}